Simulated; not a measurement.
{"formula": "Mg4Ta2O9", "space_group": "P-3c1", "property": "surface energy and band edges", "of": {"face": "(1 0 -1 1)", "termination": "O (out of 3 O), with Mg (out of Mg2Ta) at 0.38 Å, O (out of 3 O) at 0.83 Å, 2 O (out of 3 O) at 1.26 Å, MgTa (out of Mg2Ta) at 1.62 Å, 2 O (out of 3 O) at 2.09 Å and Mg2Ta at 2.50 Å beneath it as cut"}, "method": {"name": "r²SCAN on a slab, with HSE06 for the band edges that are marked so", "program": "dft", "known_error": "In our tests on ten faces, ionisation energies were on average 0.4 eV off in HSE06 and 0.8 in r²SCAN, and up to 1.1 and 1.7 too low (MgO), and seven faces' affinities 0.3 and 0.4 eV off on average, and up to 0.9 and 1.2; the surface energy is untested."}, "notes": ["Those differ slightly, which adds to the error of any difference between the runs, and can by itself fail a check.", "The band edges are the crystal's own, and leave out the face's states in the gap.", "The cut isn't flat, but goes round some atoms.", "The cut breaks 23.7 Mg–O (2.02 to 2.19 Å) bonds per nm², for the two new faces together.", "The slab is bare and stoichiometric. A learned potential (PET-OMat) chose its cut and starting positions, from which r²SCAN relaxed it, with its middle held. A reconstruction may have been missed.", "The values leave out spin–orbit coupling.", "The remaining notes are on the crystal's structure and ground state.", "In a wide-gap oxide of Ti, V, Nb, Ta, Mo or W, the gap in r²SCAN is typically 0 to 15% below the measured edge of absorption, by our tests."], "structure": {"cell": {"a": 5.156, "c": 14.03}, "sites": [["Mg", "4d", "1/3", "2/3", 0.0162], ["Mg", "4d", "1/3", "2/3", 0.3094], ["Ta", "4c", 0, 0, 0.1426], ["O", "6f", 0.2885, 0, 0.25], ["O", "12g", 0.0287, 0.3467, 0.9153]], "relaxed_in": "r²SCAN", "starting_structure": "a measured one from the Crystallography Open Database", "slab": {"atoms": 150, "thickness_A": 21.3, "surface_cell": {"a": 5.16, "b": 14.95, "gamma": 80.1}}}, "values": {"surface_energy_J_per_m2": 1.38, "ionisation_energy_eV": 7.14, "electron_affinity_eV": 2.29, "ionisation_energy_hse06_eV": 7.93, "electron_affinity_hse06_eV": 1.95, "gap_at_face_eV": 4.07, "filled_surface_states_above_valence_top_eV": 0.78, "tensile_surface_stress_averaged_over_directions_N_per_m": -0.4, "outer_atoms_move_out_from_slab_middle_A": {"O": -0.1}}, "ground_state": {"method": "r²SCAN", "program": "dft", "energy_above_hull_meV_per_atom": 0, "magnetic_order": "none"}, "run_times": {"this_property": ["The learned potential PET-OMat, first guess at the structure, which DFT may not use (30 atoms): 9 s on 4 vCPUs (Intel Xeon).", "The learned potential PET-OMat, screening and relaxations of candidate slabs, 4 runs: from 1.7 min (at most 128 atoms, 1 face) to 6.5 min (at most 200 atoms, 4 faces) on 16 vCPUs (Intel Xeon), summing to 17 min.", "r²SCAN relaxation in a fixed cell, 6 runs (cell with vacuum): from 8 s (30 atoms, 16 k-points, 5 steps) to 2.1 min (150 atoms, 8 k-points, 6 steps) on 16 vCPUs (AMD EPYC), summing to 5.5 min.", "r²SCAN single point, 5 runs (30 atoms): from 9 s (32 k-points) to 22 s (48 k-points) on 4 vCPUs (AMD EPYC), summing to 68 s.", "r²SCAN single point, 7 runs (cell with vacuum): from 11 s (90 atoms, 3 k-points) to 69 s (150 atoms, 8 k-points) on 16 vCPUs (AMD EPYC), summing to 4.1 min.", "r²SCAN single point with band energies, 3 runs (cell with vacuum): from 19 s (60 atoms, 16 k-points, bands at 14 k-points) to 3.0 min (150 atoms, 8 k-points, bands at 18 k-points) on 16 vCPUs (AMD EPYC), summing to 5.5 min.", "r²SCAN single point with band energies (30 atoms, 36 k-points, bands at 1 k-point): 8 s on 4 vCPUs (AMD EPYC).", "HSE06 single point (30 atoms, 36 k-points): 16 s on 16 vCPUs (AMD EPYC).", "HSE06 single point, 2 runs (cell with vacuum): 48 s (30 atoms, 9 k-points) and 10 min (90 atoms, 3 k-points) on 16 vCPUs (AMD EPYC).", "HSE06 single point (90 atoms, 3 k-points, cell with vacuum): 10 min on 32 vCPUs (AMD EPYC).", "Together these used 17 vCPU-hours.", "These runs were for 3 cuts of its faces together."]}}